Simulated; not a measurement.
{"formula": "Ba2SiSe4", "space_group": "P2_1/m", "property": "point defect", "of": {"defect": "interstitial Si"}, "method": {"name": "HSE06 supercell at one k-point, with the atoms held where r²SCAN+rVV10 left them after a search in PBEsol, and corrected for its size", "program": "VASP 6.6.1, with our DFT code for the band gap and the permittivities, and pydefect 0.10.1 for the correction", "known_error": "This sort of defect wasn't checked systematically, but donors' levels deeper than 0.1 eV were 0.3 eV from measured ones on average, and anion vacancies' 0.5 eV."}, "notes": ["Charges from +4 to −2 were calculated, in a supercell of 56 atoms whose images lie 11.8 Å apart. There, at one mean-value k-point, away from Γ, VASP relaxed 27 defect structures with PBEsol, and then, with r²SCAN+rVV10, the best at each charge that the defect held. A relaxation stops, often at its first step in the second functional, once it is predicted to gain under 4 meV more in the first or 8 meV in the second, and that gain is counted. One that runs out of steps may have up to 50 meV left. The size correction (after Kumagai and Oba) uses a static permittivity of 10.3 to 18.2 by axis.", "Each charge's spin was chosen at a k-point that splits degenerate levels, and in PBEsol unless another came close there, so a higher one may be the true one. Only its likeliest places were calculated, so a lower one may have been missed. Only the nearest neighbours are listed, so longer bonds may be left out.", "The remaining notes are on the crystal's structure and ground state.", "The gap in r²SCAN+rVV10 is typically 20 to 30% too narrow, by our tests."], "caution": "Some of these results are doubtful; see the notes after them.", "values": {"host_band_gap_eV": 3.25, "stable_charges": [4, 2, 0, -1, -2], "transition_levels": [{"charges": "+4/+2", "above_valence_band_eV": 0.12, "below_conduction_band_eV": 3.13}, {"charges": "+2/0", "above_valence_band_eV": 1.46, "below_conduction_band_eV": 1.79}, {"charges": "0/-1", "above_valence_band_eV": 1.9, "below_conduction_band_eV": 1.35}, {"charges": "-1/-2", "above_valence_band_eV": 2.62, "below_conduction_band_eV": 0.63}]}, "structure": {"cell": {"a": 6.878, "b": 7.03, "c": 9.194, "beta": 109.24}, "sites": [["Ba", "2e", 0.2088, 0.25, 0.0415], ["Ba", "2e", 0.2956, 0.25, 0.5813], ["Si", "2e", 0.8007, 0.25, 0.2148], ["Se", "2e", 0.589, 0.25, 0.3595], ["Se", "2e", 0.6444, 0.25, 0.9534], ["Se", "4f", 0.0112, 0.5052, 0.277]], "relaxed_in": "r²SCAN+rVV10", "starting_structure": "a calculated one from the Materials Project"}, "ground_state": {"method": "r²SCAN+rVV10", "program": "our DFT code", "energy_above_hull_meV_per_atom": 0, "magnetic_order": "none"}, "notes_on_the_results": {"notes": ["VASP then ran HSE06 on seven of the defect's structures and on the perfect cell, with the atoms held. Those are the states that were stable in r²SCAN or might become so, and the hybrid hasn't tested any other charge. The valence-band top is the perfect cell's highest level, moved by r²SCAN's step from its k-point to the true top, and the gap of 3.2 eV is HSE06's by our DFT code.", "As the Fermi level rises through the gap, the defect's charge goes from +4 to +2, then 0, then −1, then −2. (+4/+2) lies 0.12 eV above the valence-band top and 3.13 eV below the conduction-band bottom. It takes more than one electron at once (negative U), and there the charge +3 lies 0.23 eV higher. (+2/0) lies 1.46 eV above the valence-band top and 1.79 eV below the conduction-band bottom. It takes more than one electron at once (negative U), and there the charge +1 lies 0.29 eV higher. (0/−1) lies 1.90 eV above the valence-band top and 1.35 eV below the conduction-band bottom. (−1/−2) lies 2.62 eV above the valence-band top and 0.63 eV below the conduction-band bottom.", "Counting from the valence-band top, the study from r²SCAN+rVV10's energies, in the same gap, has (+4/+2) at 0.10 eV; (+2/0) at 1.37 eV; (0/−1) at 1.81 eV; (−1/−2) at 2.62 eV.", "At a charge of +2, it has 3 Se at 2.36 to 2.42 Å, and one Ba atom has moved 1.5 Å away from it. At a charge of 0, it has 1 Se at 2.21 Å and 1 Si at 2.31 Å, and one Se atom has moved 1.3 Å away from it. At a charge of +4, it has 4 Se at 2.26 to 2.31 Å, and one Ba atom has moved 1.2 Å away from it. At a charge of −1, with one unpaired electron and 49% of the atoms' spin on one Si, it has 1 Se at 2.25 Å and 1 Si at 2.30 Å, and one Se atom has moved 1.7 Å away from it. At a charge of −2, it has 1 Si at 2.24 Å and 1 Se at 2.31 Å, and one Se atom has moved 1.8 Å away from it.", "That near the valence-band top, and at so high a charge, (+4/+2) may not lie in the gap at all, given the error of the correction for the cell's size.", "In the study in r²SCAN, the last hole at a charge of +4 is bound hardly more deeply, if at all, than one that traps itself in the perfect crystal, which gains 0.23 eV with its self-interaction avoided. So it may belong or pass to the host, and that charge may not be stable. HSE06 often makes so wide a gap too narrow, by a few tenths of an eV or, in the widest, by over 2 eV, so levels may lie further from one edge or both than is given, and one just inside the true gap may be missed.", "The remaining notes are on the crystal's structure and ground state.", "Learned potentials relaxed some other structures of this formula and put them higher, and DFT didn't calculate them, so one may still be lower."]}, "run_times": {"this_property": ["Our DFT code, r²SCAN single point, 2 runs (14 atoms): 5 s (24 k-points) and 21 s (96 k-points) on 4 vCPUs.", "Our DFT code, r²SCAN single point with band energies, 4 runs (14 atoms): from 14 s (24 k-points, bands at 11 k-points) to 31 s (24 k-points, bands at 75 k-points) on 4 vCPUs, summing to 90 s.", "Our DFT code, HSE06 single point with band energies (14 atoms, 24 k-points, bands at 1 k-point): 2.8 min on 16 vCPUs (AMD EPYC).", "Our DFT code, r²SCAN DFPT Γ-point phonons, permittivity and Born charges with their ground state (14 atoms, 36 k-points, 96-point k-mesh for the density and further k-points of its own for the field's response): 2.9 min on 16 vCPUs (AMD EPYC).", "pydefect, finite-size charge corrections, 33 runs: 2 to 3 s each on 4 vCPUs (AMD EPYC), summing to 80 s.", "Its runs, timed or not, include those on the perfect crystal, and the semilocal search for the defect's structures."]}}